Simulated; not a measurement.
{"formula": "MnGa2Al6", "space_group": "P-62m", "property": "magnetocrystalline anisotropy and orbital moments", "method": {"name": "r²SCAN with spin–orbit coupling, in the projected form, by second variation, summed by tetrahedra", "program": "dft", "known_error": "On 20 ferromagnetic metals in our tests, given their measured structures and orders, it had the measured easy direction for 16 and the anisotropy constant within a factor of two for 10, but another order can reverse its sign. r²SCAN has no unique form for spins that can tilt. On 60 random magnets with small cells, in the DFT code but with smearing, older PAW data and coarser k-meshes, the spin–orbit part in its multicollinear form, which we trust less, differed from the projected form's by a median of 21%, and had the other sign for 6. In the projected form, second variation came within 10% of self-consistent runs for 56 of the 58 of those that had both."}, "notes": ["The anisotropy field is 2K/M, the magnetic hardness is √(K/μ₀M²), and the bound on the energy product is for a coercivity as large as that field.", "The anisotropy is for 0 K, and includes the dipolar energy. We haven't tested the orbital moments against measurements.", "The remaining notes are on the crystal's structure and ground state.", "r²SCAN can give a metal moments that are too large, or that the real one lacks, and can choose the wrong order."], "structure": {"cell": {"a": 7.362, "c": 2.995}, "sites": [["Mn", "1a", 0, 0, 0], ["Ga", "2d", "1/3", "2/3", 0.5], ["Al", "3f", 0.3619, 0, 0], ["Al", "3g", 0.7169, 0, 0.5]], "relaxed_in": "r²SCAN", "starting_structure": "a calculated one from the Alexandria database"}, "values": {"anisotropy_constant_MJ_per_m3": 0.18, "anisotropy_energy_meV_per_magnetic_atom": 0.15, "easy_axis": "c", "direction_is_clear_of_the_k_point_error": true, "anisotropy_field_T": 2.0, "magnetic_hardness_parameter": 2.14, "bound_on_the_energy_product_kJ_per_m3": 10, "spin_magnetisation_T": 0.22, "orbital_moments_μB": {"spins along c": {"Mn": 0.015}, "spins along a": {"Mn": 0.019}}}, "ground_state": {"method": "r²SCAN", "program": "dft", "energy_above_hull_meV_per_atom": 88, "magnetic_order": "ferromagnetic"}, "notes_on_the_results": {"notes": ["Spin–orbit coupling is added to the collinear state by second variation. In r²SCAN the spin moments within atomic spheres are Mn 2.82, Ga −0.03 μB.", "The easy axis is c. Spins at right angles to it, along a, cost 0.155 meV per magnetic atom more, so K = 0.176 MJ/m³, to within about 0.032 from the k-points and how they are summed.", "In meV per magnetic atom, the energy along a less that along c is made of +0.108 from spin–orbit coupling in second variation with smearing, +0.001 from removing the smearing and +0.046 from the dipolar fields between the atoms (without a sample's shape). Half the change in each element's spin–orbit energy is Mn +0.037, Ga +0.059, Al +0.008. That splits what two elements cause together equally between them, and would add up to the first part if second order were exact.", "Orbital moments are means over a site's atoms, projected on orthogonalised (Löwdin) atomic orbitals, in second variation, and positive where parallel to the atom's spin.", "The dipolar part is summed over the spin density of the run without spin–orbit coupling. It leaves out each atom's field on itself, taking an atom to be all the points that lie nearest to it. With touching spheres as the atoms, it would be +0.044 meV per magnetic atom, in place of +0.046.", "In its projected form, r²SCAN sees the spin density only along the direction that is being tested, so a tilt of the spins away from that direction has no exchange field.", "The finest k-mesh has 2,600 points. The directions' energies are summed on it by tetrahedra, which have no smearing but converge more slowly with the k-mesh. The density, the spin and orbital moments and the elements' shares have a Gaussian smearing of 0.1 eV. The PAW data and the cutoff, of 528 eV, are the defaults of the DFT code."]}, "run_times": {"this_property": ["r²SCAN single point (9 atoms, 325 k-points, spin-polarised): 23 s on 4 vCPUs (Intel Xeon).", "NumPy and SciPy, dipolar sum over the spin density: 7 s on 4 vCPUs (Intel Xeon).", "r²SCAN single point with force-theorem magnetic anisotropy, continued from the converged state (9 atoms, 325 k-points, 2,600-point k-mesh for the non-self-consistent bands, spin-polarised): 1.7 min on 4 vCPUs (Intel Xeon).", "Together these used 8.9 vCPU-minutes."]}}